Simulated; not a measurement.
{"formula": "Fe2Ga2S5", "space_group": "P6_3/mmc", "property": "altermagnetism and spin splitting", "method": {"name": "r²SCAN+rVV10", "program": "dft", "known_error": "Its classing of a given order agreed with a second analysis for all 137 antiferromagnets in our tests, so it is as sure as the calculated order and structure."}, "notes": ["These values belong to the calculated collinear order, which may well not be the real one, and another order would have others.", "The remaining notes are on the crystal's structure and ground state.", "Without a U, r²SCAN+rVV10 can turn an insulating sulfide or selenide with moments into a metal, as r²SCAN did GaV₄S₈ in our tests, though most such metals had no gap in HSE06 either.", "r²SCAN+rVV10 can give a metal moments that are too large, or that the real one lacks, and can choose the wrong order."], "caution": "The crystal's structure or ground state is in some doubt; see the notes after the results.", "values": {"is_altermagnet": false, "largest_spin_moment_within_a_sphere_μB": 3.32, "best_other_order_less_best_altermagnet_meV_per_magnetic_atom": -50}, "structure": {"cell": {"a": 3.638, "c": 29.57}, "sites": [["Fe", "4e", 0, 0, 0.2063], ["Ga", "4f", "1/3", "2/3", 0.5881], ["S", "2c", "1/3", "2/3", 0.25], ["S", "4f", "1/3", "2/3", 0.0537], ["S", "4f", "1/3", "2/3", 0.6624]], "relaxed_in": "r²SCAN+rVV10", "starting_structure": "a calculated one from the Materials Project"}, "ground_state": {"method": "r²SCAN+rVV10", "program": "dft", "energy_above_hull_meV_per_atom": 41, "magnetic_order": "antiferromagnetic", "kind_of_order_is_decided_in_this_method": false}, "notes_on_the_results": {"notes": ["In the calculated order, spins are parallel out to 2.59 Å, and opposed in 2/3 of the Fe–Fe pairs at 3.64 Å and in 2/3 at 4.46 Å. The real crystal's pattern can be another.", "It isn't an altermagnet, since a translation takes one spin's atoms to the other's, which makes the two spins' bands the same at every k-point. Of the orders that were searched, the best altermagnet lies 50 meV per Fe higher. That compares the best order of each sort on the structure and k-points of the search's rougher runs, and so leaves out what each gains by relaxing.", "The remaining notes are on the crystal's structure and ground state.", "The magnetic order is undecided, since the states that were compared may fill their orbitals differently.", "In its magnetic order, a distortion strains the crystal by up to 0.9% and shifts atoms by up to 0.10 Å, which is averaged out in the structure that is given."]}}